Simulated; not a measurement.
{"formula": "InGeS3", "space_group": "C2/m", "property": "infrared spectrum", "method": {"name": "r²SCAN+rVV10, from the harmonic vibrations at Γ and the Born charges, with the response to a field in r²SCAN", "program": "dft", "known_error": "In our tests of r²SCAN on 200 measured infrared and Raman lines of 41 crystals, half of the frequencies were within 1.6% and nine in ten within 7%, soft ones worst, but no intensity was compared with a measurement."}, "notes": ["By symmetry, the optical modes are 10Ag + 5Bg, seen in Raman spectra alone; and 4Au + 8Bu, seen in infrared spectra alone.", "Only a few kinds of bond are examined in naming a mode's motion, so it may also stretch others.", "The lines are at their harmonic, transverse frequencies. Stability away from Γ wasn't calculated. Intensities are areas, averaged over directions and for a mole of the formula as it's written. A relative one has the largest as 100, and is null where symmetry forbids the line. Brackets give the direction of the field that is absorbed. Only the main shares of the kinetic energy are given."], "caution": "Some of these results are doubtful; see the notes after them.", "structure": {"cell": {"a": 12.357, "b": 3.628, "c": 10.1, "beta": 90.83}, "sites": [["In", "4i", 0.0955, 0, 0.4294], ["Ge", "4i", 0.3999, 0, 0.201], ["S", "4i", 0.1456, 0, 0.9227], ["S", "4i", 0.3097, 0, 0.3903], ["S", "4i", 0.4227, 0, 0.7581]], "relaxed_in": "r²SCAN+rVV10", "starting_structure": "a calculated one from the Alexandria database"}, "values": {"infrared_active_lines": 12, "strongest_line_cm-1": 320, "its_intensity_km_per_mol": 343, "total_intensity_km_per_mol": 1724, "highest_polar_longitudinal_frequency_cm-1": 414, "lines": [{"frequency_cm-1": 37, "symmetry": "Bg", "relative_intensity": null, "raman_active": true, "kinetic_energy": "In 80%"}, {"frequency_cm-1": 57, "symmetry": "Ag", "relative_intensity": null, "raman_active": true, "kinetic_energy": "Ge 38%, In 35%, S 27%"}, {"frequency_cm-1": 73, "symmetry": "Bu (⊥ b)", "relative_intensity": 13, "raman_active": false, "kinetic_energy": "S 51%, In 40%"}, {"frequency_cm-1": 74, "symmetry": "Au (∥ b)", "relative_intensity": 6, "raman_active": false, "kinetic_energy": "In 45%, Ge 38%, S 17%"}, {"frequency_cm-1": 77, "symmetry": "Bg", "relative_intensity": null, "raman_active": true, "kinetic_energy": "Ge 61%, S 31%"}, {"frequency_cm-1": 98, "symmetry": "Ag", "relative_intensity": null, "raman_active": true, "kinetic_energy": "Ge 42%, S 42%, In 17%"}, {"frequency_cm-1": 108, "symmetry": "Bu (⊥ b)", "relative_intensity": 8, "raman_active": false, "kinetic_energy": "S 40%, In 35%, Ge 25%"}, {"frequency_cm-1": 113, "symmetry": "Ag", "relative_intensity": null, "raman_active": true, "kinetic_energy": "S 48%, In 38%"}, {"frequency_cm-1": 147, "symmetry": "Ag", "relative_intensity": null, "raman_active": true, "kinetic_energy": "S 60%, In 23%, Ge 17%"}, {"frequency_cm-1": 147, "symmetry": "Au (∥ b)", "relative_intensity": 31, "raman_active": false, "kinetic_energy": "S 91%"}, {"frequency_cm-1": 149, "symmetry": "Bu (⊥ b)", "relative_intensity": 0, "raman_active": false, "kinetic_energy": "S 46%, Ge 31%, In 23%"}, {"frequency_cm-1": 163, "symmetry": "Bg", "relative_intensity": null, "raman_active": true, "kinetic_energy": "S 92%"}, {"frequency_cm-1": 188, "symmetry": "Ag", "relative_intensity": null, "raman_active": true, "kinetic_energy": "In 71%, S 17%"}, {"frequency_cm-1": 210, "symmetry": "Bg", "relative_intensity": null, "raman_active": true, "kinetic_energy": "S 91%"}, {"frequency_cm-1": 211, "symmetry": "Au (∥ b)", "relative_intensity": 69, "raman_active": false, "kinetic_energy": "S 86%"}, {"frequency_cm-1": 241, "symmetry": "Bu (⊥ b)", "relative_intensity": 29, "raman_active": false, "kinetic_energy": "S 89%"}, {"frequency_cm-1": 250, "symmetry": "Ag", "relative_intensity": null, "raman_active": true, "kinetic_energy": "S 87%"}, {"frequency_cm-1": 262, "symmetry": "Bu (⊥ b)", "relative_intensity": 97, "raman_active": false, "kinetic_energy": "S 82%"}, {"frequency_cm-1": 279, "symmetry": "Ag", "relative_intensity": null, "raman_active": true, "kinetic_energy": "S 89%"}, {"frequency_cm-1": 320, "symmetry": "Au (∥ b)", "relative_intensity": 100, "raman_active": false, "kinetic_energy": "S 72%, Ge 28%", "motion": "stretches Ge–S"}, {"frequency_cm-1": 326, "symmetry": "Bg", "relative_intensity": null, "raman_active": true, "kinetic_energy": "S 73%, Ge 27%", "motion": "stretches Ge–S"}, {"frequency_cm-1": 341, "symmetry": "Bu (⊥ b)", "relative_intensity": 41, "raman_active": false, "kinetic_energy": "S 94%", "motion": "stretches Ge–S"}, {"frequency_cm-1": 354, "symmetry": "Ag", "relative_intensity": null, "raman_active": true, "kinetic_energy": "S 91%", "motion": "stretches Ge–S"}, {"frequency_cm-1": 358, "symmetry": "Bu (⊥ b)", "relative_intensity": 58, "raman_active": false, "kinetic_energy": "S 71%, Ge 29%", "motion": "stretches Ge–S"}, {"frequency_cm-1": 386, "symmetry": "Ag", "relative_intensity": null, "raman_active": true, "kinetic_energy": "S 71%, Ge 28%", "motion": "stretches Ge–S"}, {"frequency_cm-1": 396, "symmetry": "Bu (⊥ b)", "relative_intensity": 50, "raman_active": false, "kinetic_energy": "S 59%, Ge 41%", "motion": "stretches Ge–S"}, {"frequency_cm-1": 424, "symmetry": "Ag", "relative_intensity": null, "raman_active": true, "kinetic_energy": "S 68%, Ge 31%", "motion": "stretches Ge–S"}]}, "ground_state": {"method": "r²SCAN+rVV10", "program": "dft", "energy_above_hull_meV_per_atom": 87, "magnetic_order": "none"}, "notes_on_the_results": {"notes": ["The second strongest line, at 262 cm⁻¹, is 97% as strong as the strongest, so a small error could make them change places.", "The Born charges, as means over directions and each element's atoms, are 2.98 for In, 2.78 for Ge and −1.92 for S. A line's dipole needn't follow from the mean Born charges, since their principal values run from 2.06 to 3.57 for In, from 2.28 to 3.32 for Ge and from −3.09 to −0.65 for S.", "The remaining notes are on the crystal's structure and ground state.", "The crystal lies 87 meV per atom above another structure of this formula, one from our own calculations in space group R-3.", "At its size, the gap in r²SCAN+rVV10 is typically 20 to 40% too narrow, by our tests, and can be under half the real one."]}, "run_times": {"this_property": ["r²SCAN+rVV10 finite-difference Γ-point phonons with their ground state (10 atoms, 108 k-points): 68 s on 16 vCPUs (AMD EPYC).", "r²SCAN DFPT permittivity and Born charges with their ground state (10 atoms, 108 k-points, further k-points of its own for the field's response): 34 s on 16 vCPUs (AMD EPYC).", "Together these used 27 vCPU-minutes."]}}